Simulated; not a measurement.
{"material": "amorphous Ga₀.₉Ba₀.₁O₁.₄₅ on 4H-SiC", "family": "amorphous insulators on GaN and silicon carbide", "design": {"channel": "4H-SiC", "host": "Ga", "guest": "Ba", "share": 0.1, "nitrogen": 0}, "what": "one cell of amorphous Ga₀.₉Ba₀.₁O₁.₄₅", "formula": "Ba5Ga44O71", "method": "Quenched from the melt with the learned potential PET-MAD, which also gave the vibrations, and relaxed with its cell in r²SCAN (our DFT code). The gap with vibrations is from one snapshot, so its difference from the gap at rest is noisy. A gap is at Γ. It passes over one filled level for every 20 anions, and up to as many empty ones that are spread over fewer than ten atoms. The optical permittivity is from r²SCAN in VASP.", "check_against_measurements": {"summary": "Barriers for holes were compared with 18 photoemission values from three groups, mostly of simple oxides on GaN. A change of insulator within one group's values was 0.63 eV off, against 1.03 eV for predicting no change, but among the metal oxides alone it was hardly better than predicting no change. Barriers for electrons failed the same check (1.6 eV off, no better than no change), and oxynitrides, the interface's own dipole and the other properties are unchecked.", "properties": {"barrier for holes": {"bar": "missed, with an error in a change of 0.63 eV, where 0.5 was allowed and predicting no change gives 1.03", "least_change_taken_as_resolved": "0.65 eV"}}, "failed": {"barrier for electrons": "an error in a change of 1.63 eV, against a bar of 0.50 and 1.60 for predicting no change"}}, "known_limit": "Against 12 measured cases on GaN and SiC, ten of this method's conduction edges were within about 0.8 eV, as often high as low. MgO's was about 3 eV too low, and that of an oxide of Al and Ti 1.5 eV too high. So a change in the barrier for electrons between insulators was no better than predicting none.", "caveats": ["By our own rule, a cell is partly crystallised if its cations' strongest Bragg peak is over half a perfect crystal's. Glassy ones have 0.15 to 0.4 of it, and some lie between.", "The hybrid's gaps of these glasses can miss those of real films by about 2 eV either way. Silica's is 9.9 eV against a measured 8.9 (Afanas'ev and Stesmans, 2000), and MgO's barriers on GaN are 2.3 eV for holes and 0.1 for electrons, against a measured 1.2 and 2.8 (Supardan and colleagues, 2019)."], "quench_ps": 14.1, "partly_crystallised": false, "density_g_cm3": 4.803, "optical_permittivity_zz": 3.237, "gap_ev": {"r2scan": 2.742, "hse06": 3.864, "dielectric_dependent_pbe0": 5.175, "dielectric_dependent_pbe0_with_vibrations": 5.104}, "cations": {"Ba": {"anions_around": 7.4, "median_bond_angstrom": 2.853}, "Ga": {"anions_around": 4.25, "median_bond_angstrom": 1.875}}, "largest_force_left_ev_angstrom": 0.055, "structure_from_learned_potential": {"lattice_angstrom": [[11.902, 0.0, 0.0], [0.0, 11.902, 0.0], [0.0, 0.0, 11.902]], "sites_fractional": [["O", 0.1437, 0.3412, 0.8196], ["O", 0.7695, 0.7776, 0.1891], ["O", 0.7483, 0.5251, 0.2922], ["O", 0.5303, 0.2295, 0.5294], ["Ga", 0.4458, 0.0583, 0.7357], ["O", 0.9829, 0.5233, 0.4045], ["Ga", 0.4154, 0.7604, 0.5335], ["O", 0.3326, 0.3612, 0.6448], ["Ba", 0.3956, 0.3149, 0.2081], ["O", 0.71, 0.2473, 0.37], ["O", 0.3211, 0.305, 0.4203], ["O", 0.0528, 0.1198, 0.1899], ["Ga", 0.6527, 0.909, 0.5256], ["O", 0.9524, 0.2054, 0.7408], ["Ga", 0.9236, 0.0653, 0.925], ["O", 0.7543, 0.8905, 0.647], ["Ga", 0.9542, 0.4819, 0.0927], ["Ba", 0.2113, 0.1455, 0.977], ["Ga", 0.5015, 0.5244, 0.4392], ["Ga", 0.1781, 0.7915, 0.4564], ["Ga", 0.1964, 0.6716, 0.6938], ["Ga", 0.1902, 0.483, 0.1337], ["Ga", 0.3305, 0.646, 0.2755], ["Ga", 0.9917, 0.316, 0.8698], ["O", 0.6896, 0.0494, 0.4552], ["Ga", 0.3823, 0.6224, 0.0134], ["Ga", 0.8722, 0.7908, 0.65], ["O", 0.3298, 0.8864, 0.282], ["Ba", 0.0208, 0.7676, 0.9612], ["O", 0.898, 0.9561, 0.3119], ["O", 0.2908, 0.858, 0.5378], ["Ga", 0.0337, 0.2706, 0.2009], ["O", 0.0534, 0.4446, 0.6102], ["O", 0.4056, 0.2502, 0.9887], ["O", 0.8865, 0.6351, 0.618], ["O", 0.2498, 0.0957, 0.4104], ["Ga", 0.9722, 0.6529, 0.4805], ["Ga", 0.0676, 0.7104, 0.2406], ["O", 0.519, 0.5148, 0.5842], ["O", 0.6878, 0.3617, 0.6908], ["O", 0.9637, 0.2064, 0.9713], ["O", 0.7872, 0.7921, 0.9442], ["Ga", 0.9609, 0.5325, 0.7086], ["Ga", 0.7417, 0.6489, 0.9482], ["O", 0.3663, 0.9856, 0.8423], ["O", 0.1935, 0.7032, 0.3304], ["O", 0.9627, 0.8368, 0.7593], ["O", 0.2392, 0.5452, 0.996], ["O", 0.2323, 0.8587, 0.0054], ["O", 0.8728, 0.3065, 0.5305], ["O", 0.0595, 0.0031, 0.8818], ["Ga", 0.2462, 0.9014, 0.1491], ["Ga", 0.0916, 0.9183, 0.7579], ["O", 0.142, 0.2413, 0.575], ["O", 0.4276, 0.6577, 0.4004], ["O", 0.3497, 0.664, 0.633], ["O", 0.6343, 0.3394, 0.1525], ["O", 0.2853, 0.0568, 0.1541], ["O", 0.4508, 0.4801, 0.0333], ["Ga", 0.4578, 0.3646, 0.9106], ["Ga", 0.6845, 0.3856, 0.2925], ["Ga", 0.1854, 0.2377, 0.4206], ["Ga", 0.6385, 0.4659, 0.7932], ["O", 0.0618, 0.6089, 0.7983], ["Ga", 0.8355, 0.3012, 0.6838], ["O", 0.5794, 0.0027, 0.6818], ["Ba", 0.613, 0.1504, 0.0063], ["O", 0.9234, 0.8206, 0.5066], ["O", 0.1655, 0.3312, 0.1389], ["O", 0.6255, 0.3777, 0.9263], ["O", 0.3503, 0.101, 0.6143], ["O", 0.6382, 0.9622, 0.0982], ["O", 0.7461, 0.1608, 0.6449], ["O", 0.6457, 0.6061, 0.0698], ["Ga", 0.9739, 0.9555, 0.4495], ["O", 0.7021, 0.8099, 0.4138], ["Ga", 0.7988, 0.1686, 0.4839], ["Ga", 0.6034, 0.457, 0.0605], ["Ga", 0.341, 0.0414, 0.2966], ["Ga", 0.5848, 0.1528, 0.4022], ["O", 0.2433, 0.5251, 0.7428], ["O", 0.0689, 0.5862, 0.1479], ["O", 0.5112, 0.1975, 0.7808], ["Ga", 0.7596, 0.8861, 0.0605], ["Ga", 0.8266, 0.8169, 0.3327], ["O", 0.5091, 0.8697, 0.4975], ["Ga", 0.9895, 0.3913, 0.4697], ["O", 0.3883, 0.7032, 0.1465], ["Ga", 0.7241, 0.0186, 0.7319], ["O", 0.4044, 0.7138, 0.8948], ["O", 0.113, 0.693, 0.5579], ["O", 0.293, 0.5028, 0.2437], ["Ga", 0.7628, 0.6218, 0.1804], ["Ga", 0.2435, 0.0068, 0.54], ["O", 0.9169, 0.366, 0.1794], ["Ga", 0.3248, 0.8424, 0.8823], ["O", 0.0859, 0.8575, 0.1775], ["O", 0.0562, 0.2915, 0.3635], ["Ga", 0.9858, 0.9866, 0.1858], ["O", 0.9347, 0.0897, 0.5136], ["O", 0.1213, 0.0177, 0.643], ["Ga", 0.1522, 0.4975, 0.8763], ["O", 0.8584, 0.5962, 0.0557], ["Ga", 0.0318, 0.1453, 0.6265], ["O", 0.1198, 0.9296, 0.4293], ["O", 0.5382, 0.4261, 0.3369], ["O", 0.4791, 0.4686, 0.7987], ["Ga", 0.3771, 0.2459, 0.5516], ["O", 0.8971, 0.9696, 0.0577], ["Ga", 0.3937, 0.5128, 0.6764], ["Ba", 0.5455, 0.8434, 0.2537], ["O", 0.482, 0.1069, 0.3019], ["O", 0.7214, 0.5888, 0.8138], ["O", 0.8941, 0.4115, 0.7808], ["Ga", 0.604, 0.2333, 0.6659], ["O", 0.0285, 0.4431, 0.9643], ["O", 0.9446, 0.7155, 0.3289], ["O", 0.7787, 0.0531, 0.868], ["O", 0.2013, 0.8072, 0.7776], ["Ga", 0.1794, 0.3718, 0.6698]]}, "structure_after_r2scan": {"lattice_angstrom": [[12.247, -0.07, -0.108], [-0.07, 11.409, 0.069], [-0.108, 0.069, 12.103]], "sites_fractional": [["O", 0.145, 0.3355, 0.8165], ["O", 0.7801, 0.7712, 0.1825], ["O", 0.7511, 0.5215, 0.2878], ["O", 0.5326, 0.2241, 0.5344], ["Ga", 0.431, 0.0786, 0.7478], ["O", 0.9814, 0.5269, 0.4086], ["Ga", 0.4143, 0.7632, 0.5322], ["O", 0.3269, 0.3733, 0.6337], ["Ba", 0.3974, 0.3153, 0.2033], ["O", 0.7033, 0.2454, 0.3728], ["O", 0.3302, 0.3105, 0.4193], ["O", 0.0731, 0.1115, 0.1891], ["Ga", 0.6631, 0.8898, 0.5138], ["O", 0.9547, 0.2018, 0.7336], ["Ga", 0.9293, 0.0585, 0.925], ["O", 0.7394, 0.8818, 0.6516], ["Ga", 0.9587, 0.4683, 0.0843], ["Ba", 0.2142, 0.1352, 0.9888], ["Ga", 0.4979, 0.5249, 0.4406], ["Ga", 0.1785, 0.7916, 0.4559], ["Ga", 0.1921, 0.6725, 0.692], ["Ga", 0.1934, 0.4887, 0.1364], ["Ga", 0.3249, 0.6674, 0.2817], ["Ga", 0.9963, 0.31, 0.8609], ["O", 0.6907, 0.0424, 0.4594], ["Ga", 0.3721, 0.6287, 0.0139], ["Ga", 0.865, 0.7906, 0.6529], ["O", 0.3246, 0.8638, 0.2979], ["Ba", 0.0245, 0.7631, 0.9633], ["O", 0.9011, 0.9588, 0.3047], ["O", 0.2939, 0.8635, 0.5284], ["Ga", 0.0453, 0.2657, 0.2066], ["O", 0.0553, 0.4461, 0.6117], ["O", 0.4131, 0.2447, 0.9877], ["O", 0.8848, 0.6319, 0.6187], ["O", 0.2524, 0.0951, 0.4104], ["Ga", 0.9687, 0.6594, 0.4857], ["Ga", 0.0653, 0.6979, 0.2501], ["O", 0.5145, 0.5245, 0.5843], ["O", 0.6857, 0.3512, 0.7021], ["O", 0.967, 0.2049, 0.9684], ["O", 0.7969, 0.7907, 0.942], ["Ga", 0.9652, 0.5319, 0.7074], ["Ga", 0.7463, 0.6434, 0.9425], ["O", 0.3546, 0.9997, 0.847], ["O", 0.1859, 0.6863, 0.3434], ["O", 0.9557, 0.8432, 0.7568], ["O", 0.231, 0.5547, 0.9976], ["O", 0.2225, 0.8721, 0.0004], ["O", 0.8711, 0.3114, 0.5309], ["O", 0.0612, 0.0012, 0.8808], ["Ga", 0.2604, 0.8762, 0.1469], ["Ga", 0.086, 0.9201, 0.7557], ["O", 0.1432, 0.2445, 0.57], ["O", 0.4292, 0.6654, 0.3993], ["O", 0.3384, 0.6653, 0.6256], ["O", 0.6248, 0.3411, 0.151], ["O", 0.3078, 0.0361, 0.159], ["O", 0.4429, 0.4907, 0.0422], ["Ga", 0.4588, 0.3423, 0.8832], ["Ga", 0.6755, 0.3847, 0.2911], ["Ga", 0.195, 0.2457, 0.4217], ["Ga", 0.6308, 0.4684, 0.788], ["O", 0.0649, 0.611, 0.7947], ["Ga", 0.8332, 0.2993, 0.6824], ["O", 0.5836, 0.0581, 0.7337], ["Ba", 0.6309, 0.155, 0.0072], ["O", 0.9038, 0.8254, 0.5082], ["O", 0.1726, 0.3302, 0.1446], ["O", 0.615, 0.3778, 0.9221], ["O", 0.3488, 0.1049, 0.6165], ["O", 0.655, 0.9614, 0.0957], ["O", 0.7518, 0.155, 0.6415], ["O", 0.6495, 0.6076, 0.061], ["Ga", 0.9709, 0.9544, 0.444], ["O", 0.6974, 0.8027, 0.3941], ["Ga", 0.7969, 0.1683, 0.4847], ["Ga", 0.5873, 0.4586, 0.0525], ["Ga", 0.3399, 0.0265, 0.3069], ["Ga", 0.5828, 0.1461, 0.4103], ["O", 0.2445, 0.5268, 0.7497], ["O", 0.065, 0.5779, 0.1506], ["O", 0.4747, 0.2385, 0.7605], ["Ga", 0.7733, 0.8834, 0.0589], ["Ga", 0.8256, 0.8145, 0.3244], ["O", 0.5208, 0.8684, 0.5366], ["Ga", 0.9934, 0.389, 0.4724], ["O", 0.3577, 0.7286, 0.1398], ["Ga", 0.7298, 0.0156, 0.736], ["O", 0.3987, 0.7256, 0.8992], ["O", 0.1053, 0.7033, 0.5627], ["O", 0.3006, 0.5162, 0.2378], ["Ga", 0.7654, 0.6099, 0.1687], ["Ga", 0.2402, 0.0124, 0.5445], ["O", 0.9252, 0.3505, 0.1753], ["Ga", 0.3114, 0.8499, 0.8821], ["O", 0.095, 0.8439, 0.1786], ["O", 0.0647, 0.2934, 0.3655], ["Ga", 0.9998, 0.976, 0.1875], ["O", 0.9332, 0.092, 0.5079], ["O", 0.1203, 0.0195, 0.6407], ["Ga", 0.1539, 0.4968, 0.8764], ["O", 0.8565, 0.5793, 0.0486], ["Ga", 0.03, 0.1484, 0.6183], ["O", 0.1128, 0.9305, 0.4314], ["O", 0.5376, 0.4273, 0.3396], ["O", 0.4767, 0.4796, 0.7987], ["Ga", 0.3852, 0.2542, 0.5529], ["O", 0.9102, 0.9631, 0.0599], ["Ga", 0.3922, 0.5198, 0.6765], ["Ba", 0.5476, 0.8508, 0.2356], ["O", 0.4833, 0.0853, 0.3154], ["O", 0.7173, 0.593, 0.8075], ["O", 0.8951, 0.4101, 0.779], ["Ga", 0.6027, 0.2173, 0.6732], ["O", 0.0319, 0.4411, 0.9578], ["O", 0.9504, 0.7259, 0.3361], ["O", 0.7877, 0.0486, 0.8697], ["O", 0.1987, 0.8124, 0.7732], ["Ga", 0.1813, 0.3749, 0.6707]]}, "run_times": ["r²SCAN and HSE06 on the channel's crystal in our DFT code (8 atoms): 8 s on 16 vCPUs (Intel Xeon).", "melt, quench and vibrations of the glass with PET-MAD, 6 runs (120 atoms): 2,354 to 5,674 s each on 4 vCPUs (AMD EPYC).", "r²SCAN relaxation of the glass in our DFT code, 6 runs (120 atoms): 189 to 920 s each on 16 vCPUs (AMD EPYC, Intel Xeon).", "levels of the glass in our DFT code, once with HSE06 and twice with dielectric-dependent PBE0, 6 runs (120 atoms): 683 to 1,660 s each on 16 vCPUs (Intel Xeon).", "melt and quench of the insulator on the channel with PET-MAD, 10 runs (295 atoms): 1,328 to 2,209 s each on 16 vCPUs (AMD EPYC).", "r²SCAN relaxation of the stack in our DFT code, 10 runs (391 atoms): 235 to 447 s each on 16 vCPUs (Intel Xeon)."]}